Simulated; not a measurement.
{"formula": "SrU(BO3)2", "space_group": "R-3", "property": "refractive index and optical absorption", "method": {"name": "r²SCAN+U by independent particles, moved to HSE06's gap, without excitons, local fields, phonons or spin–orbit coupling", "program": "dft", "known_error": "We have no test on magnets, and in our tests on 54 other crystals with direct gaps over 1.2 eV, it missed the refractive index measured below the gap by 3% on average."}, "notes": ["In a magnet one shift for all transitions is crude, and those within an ion's own shell, which colour many such crystals, are missing. With uranium, spin–orbit coupling could lower the edge by anything from almost nothing to about 1.2 eV, and no value from this spectrum is corrected for that. If p, d or f levels of uranium form a band edge, spin–orbit coupling mixes them, which can brighten a weak or forbidden transition, though not one that parity forbids, and can shrink the spread between polarisations. r²SCAN+U misplaces the f levels of uranium, so the transitions from or to them are unreliable.", "Spin–orbit coupling, which is left out, splits a partly filled f shell, and may change the gap and this spectrum markedly.", "The onsets share the error of HSE06's gap. We have no test on such magnets, and in our tests on four magnetic dioxides of actinides HSE06 missed the measured gap by 0.3 eV on average.", "Coordinates of k are in the reciprocal axes of the conventional cell.", "The remaining notes are on the crystal's structure and ground state.", "The ground state's moments on uranium are the spins alone, without the orbital moments that spin–orbit coupling brings. The real moments on uranium, and their order, may be quite different, or they may vanish.", "In our tests on UO₂, CeO₂ and CeF₃, the gap in r²SCAN+U was about 1 to 3 eV too narrow (against the measured gaps in Chen and Kaltsoyannis, J. Phys. Chem. C 126, 11426, 2022; Lukens et al., Chemical Science, 2023; and Itoh et al., Journal of Luminescence, 2009).", "With spin–orbit coupling a gap in r²SCAN+U is usually too narrow, so it needn't be nearer the real one than the gap without.", "r²SCAN+U can choose the wrong magnetic order, or give one to a crystal that really has none."], "caution": "Some of these results are doubtful; see the notes after them.", "structure": {"cell": {"a": 5.129, "c": 17.734}, "sites": [["Sr", "3a", 0, 0, 0], ["U", "3b", 0, 0, 0.5], ["B", "6c", 0, 0, 0.2449], ["O", "18f", 0.0304, 0.2825, 0.245]], "relaxed_in": "r²SCAN+U (U = 1 eV on uranium)", "starting_structure": "a calculated one from the Alexandria database"}, "values": {"refractive_index_at_long_wavelengths": 1.76, "electronic_permittivity": 3.08, "refractive_index_at_589_nm": 1.78, "refractive_index_at_589_nm_by_polarisation": {"across c": 1.8, "along c": 1.73}, "birefringence_at_long_wavelengths": 0.07, "birefringence_at_589_nm": 0.075, "abbe_number": 47, "onset_of_direct_absorption_at_1_per_μm_eV": 4.01, "onset_above_band_gap_eV": 0.58, "onset_of_direct_absorption_at_10_per_μm_eV": 5.86, "direct_absorption_at_589_nm_per_μm": 0, "efficiency_of_an_ideal_solar_cell_0.5_μm_thick_by_direct_absorption_percent": 0.4}, "ground_state": {"method": "r²SCAN+U", "program": "dft", "energy_above_hull_meV_per_atom": 42, "magnetic_order": "ferromagnetic", "kind_of_order_is_decided_in_this_method": false}, "notes_on_the_results": {"notes": ["Every transition is moved up by 1.40 eV, which makes the least direct gap 3.47 eV, as in HSE06. The band gap in HSE06 is 3.43 eV, and without phonons nothing is absorbed between the two.", "The transition across r²SCAN+U's least direct gap, at the zone-boundary point k = (0.5, 0, 0.5), is forbidden or nearly so: its Kane energy 2|p|²/m is under 0.01 eV. No transition at that point up to 3.0 eV higher has a mean Kane energy of 1 eV.", "Direct absorption that is under 1 per μm, but can still matter in a thick piece, begins at the least direct gap of 3.47 eV.", "Some polarisation reaches 1 per μm at 4.00 eV, but from 4.78 to 5.70 eV none does, and only at 5.73 eV do they all. By axis, it is first reached at 4.00 eV across c and 5.73 eV along c. In between, the strongest absorption falls back to 0.00 per μm, at 4.93 eV.", "Up to 10 eV, the mean ε₂, smoothed by 0.1 eV, has peaks of 1.8 at 6.5 eV and 1.6 at 7.7 eV.", "A weaker band lies below the main absorption, and the onset at 1 per μm may be either's.", "The remaining notes are on the crystal's structure and ground state.", "The magnetic order is undecided, since the lowest states are too close to rank with confidence."]}, "run_times": {"this_property": ["HSE06 single point, 2 runs (10 atoms, 4×4×4 k-mesh, spin-polarised): 33 to 44 s each on 16 vCPUs (Intel Xeon).", "PBEsol+U single point, 2 runs (10 atoms, 25 k-points, spin-polarised): 6 to 7 s each on 4 vCPUs (Intel Xeon).", "PBEsol+U search for the lowest filling of the orbitals (10 atoms, 25 k-points, spin-polarised, light settings): 20 s on 4 vCPUs (Intel Xeon).", "r²SCAN+U single point with independent-particle optics, 2 runs (10 atoms, 400 k-points, spin-polarised): 25 s (1 k-point for the optics, 32 empty bands) and 72 s (47 empty bands, k·p interpolation between the k-points) on 16 vCPUs (Intel Xeon).", "Together these used 49 vCPU-minutes."]}}